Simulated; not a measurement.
{"formula": "Mn2VAl", "space_group": "Fm-3m", "property": "relaxed structure and ground state", "method": {"name": "AM05", "program": "VASP 6.6.1", "in_general": "The crystal is relaxed with density functional theory in VASP, a plane-wave PAW code, using AM05, a GGA functional, with spin. DFT starts from a learned potential's guess (PET-MAD or PET-OMat) where that lies near the starting structure, and from the starting structure too where the guess goes far. A few collinear magnetic orders are tried wherever a moment survives, and the relaxation keeps the starting symmetry unless such an order lowers it. All this is at 0 K, for perfectly ordered crystals, without zero-point energy, spin–orbit coupling, a Hubbard U or long-range dispersion forces. VASP gives the energies, forces and stresses, and our own optimiser moves the atoms and the cell, with the stress corrected for the finite cutoff."}, "values": {"volume_Å3_per_atom": 11.8, "density_g_per_cm3": 6.61, "formation_energy_eV_per_atom": -0.314, "band_gap_eV": 0.0, "magnetic_order": "ferrimagnetic", "net_spin_moment_μB_per_formula_unit": 1.97, "largest_atomic_spin_moment_μB": 1.26}, "structure": {"cell": {"a": 5.737}, "sites": [["Mn", "8c", 0.25, 0.25, 0.25], ["V", "4a", 0, 0, 0], ["Al", "4b", 0.5, 0.5, 0.5]], "relaxed_in": "AM05", "starting_structure": "a calculated one from the Materials Project", "before_relaxation": {"space_group": "Fm-3m", "cell": {"a": 6.061}, "sites": [["Mn", "8c", 0.25, 0.25, 0.25], ["V", "4a", 0, 0, 0], ["Al", "4b", 0.5, 0.5, 0.5]]}}, "notes_on_the_results": {"notes": ["Relaxed Mn₂VAl: space group Fm-3m, 4 atoms in the primitive cell, 11.80 Å³ per atom, 6.61 g/cm³", "Neighbours: Mn has 4 Al at 2.48 Å, 4 V at 2.48 Å and 6 Mn at 2.87 Å. V has 8 Mn at 2.48 Å and 6 Al at 2.87 Å. Al has 8 Mn at 2.48 Å and 6 V at 2.87 Å.", "Formation energy: −0.314 eV per atom, from fcc Mn (space group Fm-3m, not its usual form), bcc V (space group Im-3m) and fcc Al (space group Fm-3m).", "Magnetism: ferrimagnetic, with a net moment of 1.97 μB per formula unit (μ₀M = 0.486 T). Spins are opposed in all of the Mn–V pairs at 2.48 Å and in none of the Mn–Mn pairs at 2.87 Å. The moments within atomic spheres, whose radii are about 0.4 of each atom's shortest bond and so grow with it, are Mn 1.26, V −0.58 μB.", "This is the lowest state found from 14 collinear starts. On the structure relaxed from parallel spins, rougher runs with fewer k-points give the states these energies in meV per Mn or V atom, by the share of pairs that are opposed: this order (all of Mn–V at 2.48 Å and none of Mn–Mn at 2.87 Å), 0; 3/4 of Mn–V at 2.48 Å and half of Mn–Mn at 2.87 Å (0.9 μB on Mn and 0.2 μB on V), +32; 2/3 of Mn–Mn at 2.87 Å (0.8 μB on Mn and no moment on V), +40. Some spins of a parallel start turned over by themselves, so there is no relaxed parallel state to compare with. The list leaves out further states, from +46 up.", "Band gap (AM05): none, so it is a metal. The density of states at the Fermi level, averaged over about 0.1 eV, is 0.73 per eV per atom. Its spin polarisation is 91%, in favour of the minority spin. It isn't a half-metal: the majority spin has a gap of 0.24 eV, but the Fermi level lies 0.18 eV below it."]}, "run_times": {"this_calculation": ["VASP, AM05 single point, 16 runs: from 12 s (4 atoms, 8×8×8 k-mesh, light settings) to 2.1 min (8 atoms, 490 k-points, spin-polarised) on 16 vCPUs, summing to 14 min.", "The learned potential PET-OMat, finite-difference Hessian to precondition DFT's relaxation, 3 runs: from 14 s (4 atoms) to 15 s (8 atoms) on 4 vCPUs (AMD EPYC), summing to 44 s.", "VASP, AM05 relaxation, 3 runs (spin-polarised, 3 steps): from 60 s (4 atoms, 432 k-points) to 6.8 min (8 atoms, 216 k-points) on 16 vCPUs (AMD EPYC), summing to 9.8 min.", "VASP, AM05 single point with band energies (4 atoms, 13×13×13 k-mesh, bands at 107 k-points, spin-polarised): 70 s on 16 vCPUs (AMD EPYC).", "Together these used 6.8 vCPU-hours."]}}